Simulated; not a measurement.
{"formula": "La2TiO5", "space_group": "Pnma", "property": "thermal expansion", "method": {"name": "the quasi-harmonic approximation to first order (Grüneisen's relation), by finite displacements in r²SCAN", "program": "The DFT code for the forces and stresses, with our own scripts for the phonons and their sums", "known_error": "In our test of r²SCAN on 31 insulators without moments, mostly simple and all bonded in three dimensions, which left out unsettled results, the mean coefficient near 300 K was typically 9% from the measured one, and nine in ten were within 20%."}, "notes": ["Wavevectors q are in the reciprocal axes of the conventional cell.", "The remaining notes are on the crystal's structure and ground state.", "In a wide-gap oxide of Ti, V, Nb, Ta, Mo or W, the gap in r²SCAN is typically 0 to 15% below the measured edge of absorption, by our tests."], "caution": "Some of these results are doubtful; see the notes after them.", "structure": {"cell": {"a": 11.038, "b": 3.929, "c": 11.431}, "sites": [["La", "4c", 0.096, 0.25, 0.2157], ["La", "4c", 0.1364, 0.25, 0.5608], ["Ti", "4c", 0.1935, 0.25, 0.8722], ["O", "4c", 0.0385, 0.25, 0.8299], ["O", "4c", 0.2264, 0.25, 0.0337], ["O", "4c", 0.2618, 0.25, 0.3758], ["O", "4c", 0.2811, 0.25, 0.7298], ["O", "4c", 0.4915, 0.25, 0.102]], "relaxed_in": "r²SCAN", "starting_structure": "a measured one from the Crystallography Open Database"}, "values": {"mean_linear_expansion_at_300_K_1e-6_per_K": null}, "ground_state": {"method": "r²SCAN", "program": "dft", "energy_above_hull_meV_per_atom": 0, "magnetic_order": "none"}, "notes_on_the_results": {"notes": ["The expansion isn't settled, since at the wavevectors that were sampled some modes change so steeply with strain that by 300 K the terms which this first-order theory leaves out are large. The mode most at fault lies at 42 cm⁻¹, with 60% of its kinetic energy on Ti, and has a Grüneisen parameter of 36.1. Taken at face value it gives a mean linear coefficient of 9.2 × 10⁻⁶/K. The numbers that follow may be far off, and aren't counted as results. The phonons are frozen waves at 3 special wavevectors, in supercells of up to 128 atoms, with the crystal pulled and pushed by up to 0.8%. As a check, another set that samples the zone more coarsely (3 special wavevectors, in supercells of up to 128 atoms) gives a mean coefficient of 9.0 × 10⁻⁶/K and a mean Grüneisen parameter of 1.51, both at 300 K. Along an axis the two sets' coefficients differ by up to 2.6 × 10⁻⁶/K. Both sets were chosen by the learned potential PET-OMat, which gives 10.4 × 10⁻⁶/K for the mean coefficient at 300 K, on a structure that the potential relaxed and DFT didn't.", "At 300 K the mean linear coefficient is 9.2 × 10⁻⁶/K: 4.2 along a, 37.9 along b and −14.7 along c. The mean coefficient is 5.2 at 100 K, 8.0 at 200 K and 9.7 at 400 K. By 500 K its length along an axis has changed by over 1.7%, beyond which this first-order theory isn't trusted. At face value, and if the crystal stays solid, it gives 10.1 at 500 K, 10.4 at 700 K, 10.5 at 1000 K, 10.6 at 1300 K and an average of 10.2 from 300 to 1000 K, which isn't counted as a result. The modes and the stiffness are kept as at 0 K, so above 300 K a real crystal's coefficient usually rises further than these do.", "At 300 K the coefficient is the mean Grüneisen parameter, 1.54, times the heat capacity, 2.14 J/(K cm³), over three times the bulk modulus, 120.0 GPa by Reuss's bound, all at the volume that zero-point motion gives at 0 K. The first two multiply to the thermal pressure coefficient, by which the pressure rises at fixed volume: 3.30 MPa/K. The full quasi-harmonic approximation, which lets the crystal soften as it swells, runs away by 300 K. Here the full approximation takes each frequency as a straight line in the strain. In our test on seven cubic crystals, a fifth to a third of its rise over the first-order value came from that simplification.", "The lowest third of the modes, at 125 cm⁻¹ on average and with 68% of their kinetic energy on La, have a Grüneisen parameter of 1.89, and add 4.5 × 10⁻⁶/K to the mean coefficient. For the middle third (284 cm⁻¹, 79% on O) those are 1.56 and 3.3, and for the highest (538 cm⁻¹, 86% on O) 0.94 and 1.4. In the coarser set of wavevectors the parameters differ from these by up to 0.08, and the frequencies by up to 1%. Modes with a negative Grüneisen parameter cancel 3% of what the rest adds. In the coarser set that share is 2%.", "If the cell were held, the thermal pressure would grow by 2.75 along a, 7.31 along b and 1.95 along c, in MPa/K. The compliances that turn that into strain, at the volume of 0 K, are S₁₁ = 8.67, S₂₂ = 6.70, S₃₃ = 11.6, S₁₂ = −1.54, S₁₃ = −4.28 and S₂₃ = −3.49 per TPa.", "Zero-point motion changes the static crystal's volume by +0.58%, and warming to 300 K by a further +0.55%, which makes 15.67 Å³ per atom. That takes the bulk modulus from the static crystal's 123.6 GPa to 115.4. The heat capacity at 300 K is 20.1 J/(K·mol of atoms) at constant volume, and 20.4 at constant pressure.", "The calculated modes' frequencies follow, in cm⁻¹ at the volume of 0 K, with each one's Grüneisen parameter under an even pressure in brackets. At q = (1/4, 0, 1/4), which stands for 25.0% of the zone: 26 (−1.30), 27 (16), 32 (48), 41 (31), 48 (−2.86), 49 (16), 59 (1.28), 63 (−0.89), 65 (14), 67 (0.47), 75 (3.22), 76 (−0.26), 88 (−0.16), 94 (3.83), 102 (3.06), 103 (0.98), 107 (1.72), 110 (0.86), 114 (1.55), 114 (0.68), 115 (1.99), 118 (1.67), 125 (1.25), 128 (1.10), 137 (0.65), 144 (1.14), 148 (0.87), 158 (1.36), 166 (0.94), 175 (0.63), 184 (1.08), 187 (0.57), 197 (1.06), 201 (1.09), 207 (0.77), 211 (0.85), 217 (1.79), 221 (1.52), 231 (1.28), 232 (2.71), 235 (2.63), 239 (0.90), 243 (2.75), 247 (2.82), 248 (0.94), 250 (2.62), 251 (2.44), 254 (1.44), 267 (1.31), 274 (1.16), 295 (1.99), 297 (1.89), 306 (1.30), 314 (1.32), 318 (2.12), 320 (2.08), 323 (1.98), 326 (1.15), 328 (1.91), 331 (1.19), 335 (1.12), 339 (1.13), 359 (1.10), 371 (0.80), 392 (0.87), 394 (0.93), 395 (0.93), 407 (0.68), 409 (0.93), 410 (0.99), 410 (1.00), 411 (0.71), 433 (0.51), 435 (0.36), 444 (0.42), 448 (0.46), 462 (0.94), 468 (1.01), 476 (1.03), 491 (1.03), 506 (1.05), 507 (1.05), 511 (1.05), 512 (1.05), 562 (1.16), 580 (1.13), 634 (0.98), 643 (0.93), 662 (0.97), 668 (0.98), 676 (0.98), 689 (1.01), 779 (0.64), 797 (0.60), 827 (0.59), 835 (0.59). At q = (1/4, 1/4, 1/4), which stands for 50.0% of the zone: 65 (−2.68), 69 (−0.25), 71 (−0.43), 74 (−0.07), 78 (0.10), 86 (0.25), 91 (0.61), 94 (0.24), 98 (0.74), 101 (1.57), 103 (0.50), 109 (1.05), 113 (1.76), 117 (1.18), 125 (2.01), 128 (1.74), 130 (1.05), 132 (1.54), 134 (1.48), 146 (1.16), 147 (2.09), 150 (1.10), 155 (0.80), 162 (1.26), 165 (1.21), 170 (1.39), 172 (1.38), 176 (1.58), 181 (1.61), 183 (1.33), 194 (1.54), 195 (1.83), 215 (1.65), 219 (2.10), 221 (1.80), 222 (1.42), 223 (1.81), 226 (2.05), 231 (1.64), 234 (1.93), 236 (1.75), 242 (1.71), 251 (1.77), 254 (1.76), 273 (1.93), 275 (1.65), 278 (1.70), 283 (1.72), 289 (1.64), 297 (1.28), 301 (1.25), 305 (1.38), 311 (1.40), 313 (1.63), 316 (1.39), 323 (1.40), 332 (1.41), 335 (1.28), 341 (1.31), 343 (1.24), 347 (1.08), 353 (1.19), 355 (0.83), 363 (1.19), 372 (0.87), 376 (0.84), 387 (0.68), 389 (0.82), 398 (0.82), 407 (1.02), 418 (1.00), 427 (0.84), 446 (1.10), 451 (1.18), 469 (1.01), 476 (1.10), 478 (0.90), 481 (0.91), 482 (0.94), 487 (1.06), 510 (0.89), 513 (0.81), 517 (0.80), 519 (0.82), 564 (1.28), 583 (1.20), 619 (1.10), 633 (1.08), 662 (1.05), 673 (1.05), 682 (1.08), 683 (1.07), 767 (0.66), 773 (0.65), 783 (0.63), 788 (0.62). At q = (1/4, 1/2, 1/4), which stands for 25.0% of the zone: 2 × 84 (−0.91), 2 × 88 (−0.56), 2 × 92 (−0.17), 2 × 101 (0.10), 2 × 110 (1.74), 2 × 112 (1.74), 2 × 120 (1.50), 2 × 125 (1.37), 2 × 140 (0.22), 2 × 148 (0.51), 2 × 169 (1.57), 2 × 174 (1.68), 2 × 184 (1.55), 2 × 187 (1.50), 2 × 212 (1.45), 2 × 215 (1.45), 2 × 225 (1.53), 2 × 235 (1.40), 2 × 237 (1.24), 2 × 244 (1.24), 2 × 267 (2.00), 2 × 270 (2.06), 2 × 274 (2.02), 2 × 279 (1.97), 2 × 285 (1.86), 2 × 298 (1.74), 2 × 323 (0.93), 2 × 327 (0.85), 2 × 331 (1.03), 2 × 339 (1.02), 2 × 347 (1.14), 2 × 352 (1.01), 2 × 384 (1.03), 2 × 391 (1.03), 2 × 412 (1.12), 2 × 420 (1.04), 2 × 443 (1.50), 2 × 449 (1.40), 2 × 487 (0.84), 2 × 491 (0.83), 2 × 531 (0.76), 2 × 536 (0.80), 2 × 590 (1.18), 2 × 594 (1.16), 2 × 666 (1.07), 2 × 672 (1.07), 2 × 760 (0.70), 2 × 760 (0.68).", "In DFT the crystal has no imaginary mode at the wavevectors that were calculated for these numbers, near the volume that zero-point motion gives it. It is stable throughout the zone in the learned potential PET-OMat, on a structure that the potential relaxed and DFT didn't. Left out are defects, melting and other changes of phase, and any anharmonicity beyond the modes' shift with strain.", "A separate calculation of its harmonic spectrum, by frozen waves, found no imaginary mode at its own wavevectors."]}, "run_times": {"this_property": ["The learned potential PET-MAD, relaxation, and quasi-harmonic phonons in supercells (32-atom unit cell): 4.7 min on 16 vCPUs (Intel Xeon).", "The learned potential PET-OMat, relaxation, and quasi-harmonic phonons in supercells (32-atom unit cell): 4.1 min on 16 vCPUs (AMD EPYC).", "r²SCAN single point, 912 runs: from 11 s (32 atoms, 60 k-points) to 2.0 min (128 atoms, 8 k-points) on 16 vCPUs (AMD EPYC), summing to 16 h.", "Together these used 261 vCPU-hours."]}}